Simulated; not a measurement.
{"material": "amorphous Zr₇₄Hf₂₀Si₆ oxide", "nominal_atomic_percent": {"Hf": 6.67, "O": 66.67, "Si": 2.0, "Zr": 24.67}, "how_its_cells_were_made": "The learned potential PET-MAD-S 1.6 cooled 6 melts of about 102 atoms (starting temperature 3700 to 4100 K) at 81 to 260 K/ps, with its pressure corrected to DFT's, to 45% of their starting temperature, and then to 300 K in a few ps. VASP, in r²SCAN+rVV10 without spin, then relaxed each glass's atoms and volume at 0 K. Springs kept the hot anions from pairing. So fast a quench leaves more disorder than a real glass has, and the composition may really crystallise or unmix.", "cell": "Number 5 of 6. One cell's values scatter about the glass's.", "atoms_in_the_cell": {"Hf": 7, "O": 68, "Si": 2, "Zr": 25}, "structure": {"method": "A learned potential's quench, last relaxed in r²SCAN+rVV10 by our DFT code.", "cubic_cell_side_angstrom": 10.856, "positions_angstrom": {"Hf": [[6.14, 9.85, 0.86], [9.24, 8.16, 5.85], [4.58, 3.74, 1.45], [4.94, 6.77, 10.81], [9.21, 6.66, 10.77], [8.11, 1.1, 9.33], [1.68, 7.4, 10.79]], "O": [[0.61, 10.24, 7.69], [7.68, 2.95, 9.1], [10.65, 9.55, 2.92], [5.88, 8.97, 7.36], [3.49, 9.12, 4.25], [6.67, 1.54, 5.76], [0.24, 5.8, 10.17], [10.71, 2.79, 5.54], [9.19, 6.07, 1.96], [5.35, 2.18, 2.65], [2.54, 0.68, 2.96], [1.09, 0.57, 5.11], [5.87, 8.59, 9.97], [6.79, 3.94, 6.57], [2.24, 4.42, 9.15], [0.32, 3.18, 10.36], [8.67, 10.13, 5.07], [8.63, 8.29, 9.91], [1.53, 2.14, 7.8], [10.75, 7.74, 0.86], [4.8, 4.26, 5.02], [3.09, 3.74, 3.03], [4.46, 10.27, 1.99], [1.03, 0.58, 0.75], [9.98, 0.67, 9.9], [6.78, 0.07, 2.79], [4.7, 4.75, 10.45], [8.25, 2.68, 3.9], [3.27, 9.01, 7.19], [2.07, 6.25, 7.02], [3.36, 7.13, 9.46], [7.27, 0.7, 0.26], [3.42, 2.37, 0.28], [7.41, 5.23, 3.64], [5.8, 6.18, 8.87], [8.94, 1.25, 7.19], [8.51, 9.16, 7.43], [6.46, 3.39, 0.73], [10.48, 6.9, 6.78], [2.56, 0.36, 9.46], [1.77, 7.97, 2.8], [4.34, 1.19, 7.77], [5.74, 7.33, 4.16], [8.94, 3.37, 1.45], [0.81, 8.28, 9.15], [8.33, 5.79, 9.16], [4.85, 6.45, 6.51], [3.12, 6.59, 1.05], [5.11, 5.61, 2.15], [0.52, 8.72, 5.34], [9.2, 0.81, 2.04], [5.7, 10.08, 5.14], [4.34, 3.71, 7.92], [3.8, 1.71, 5.01], [7.79, 8.72, 1.68], [8.83, 7.81, 3.87], [3.16, 6.2, 4.28], [0.34, 2.89, 2.77], [10.73, 4.32, 7.94], [0.09, 5.63, 3.94], [9.11, 4.72, 5.48], [5.36, 8.01, 1.58], [2.24, 9.28, 0.25], [6.63, 0.18, 8.41], [7.07, 6.19, 0.45], [2.14, 4.02, 5.34], [4.79, 10.82, 10.48], [7.62, 7.01, 6.44]], "Si": [[0.61, 4.42, 9.37], [3.35, 4.62, 4.39]], "Zr": [[9.38, 4.38, 3.25], [1.54, 9.81, 3.88], [7.31, 7.72, 8.53], [1.68, 2.31, 4.15], [0.76, 10.29, 9.78], [3.06, 0.35, 0.79], [3.77, 7.39, 2.84], [7.21, 10.52, 6.48], [6.8, 4.56, 9.85], [10.53, 2.03, 1.02], [4.6, 10.21, 8.61], [8.66, 9.99, 3.03], [6.53, 5.62, 5.47], [0.18, 1.15, 6.86], [5.06, 2.61, 6.34], [1.33, 8.18, 7.2], [4.69, 8.36, 5.78], [7.38, 2.01, 1.99], [4.8, 0.45, 3.71], [3.05, 2.42, 9.01], [8.41, 2.85, 5.88], [7.02, 6.83, 2.46], [10.66, 7.38, 2.87], [3.74, 5.68, 8.1], [0.29, 5.02, 6.13]]}}, "density": {"method": "The volume that VASP's r²SCAN+rVV10 gave after the learned potential's quench.", "known_error": "It was 4% from the measured density (root mean square) in 45 oxide glasses and dense films.", "g_per_cm3": 6.07}, "thermal_conductivity": {"method": "Calculated by the harmonic theory of Allen and Feldman, in r²SCAN+rVV10 without spin, by our plane-wave PAW DFT code. That relaxed the cell's atoms again at its volume, to 0.003 eV/Å, and found its force constants by perturbation theory, at 500 eV and Γ. They were interpolated to 4×4×4 wavevectors, with the long-ranged forces of the Born charges. A mode's diffusivity sums its couplings to the others by the heat flux, and we gave that sum's delta function a Gaussian's standard deviation of 1.1 meV, which is four spacings of the lower half of the modes. The modes have Bose–Einstein statistics, and the structure is frozen at every temperature. Anharmonicity, the long free paths of sound waves, any electrons' heat and a film's interfaces are left out.", "known_error": "It usually reads low, and it failed its check on films. For about 55 bulk oxide glasses at room temperature, it gave a median 0.8 of the measured value, and 0.65 to 1.1 for eight in ten. About a quarter of those were measured as diffusivities, which we multiplied by our own heat capacities. For 19 oxide and nitride films the median was 0.8 too, but that range was 0.5 to 1.6, and it predicted the changes between one laboratory's films no better than assuming none. In–Zn and In–Ga–Zn oxides read 0.45 to 0.75, and no oxide of Hf or Zr could be checked. Other temperatures are nearly unchecked, and the cold values can be much lower still, as Si₃N₄'s was at 100 K.", "at_300_k_w_per_m_k": 0.921, "along_x_y_and_z_at_300_k_w_per_m_k": [0.913, 0.942, 0.908], "by_temperature_w_per_m_k": {"100 K": 0.433, "150 K": 0.62, "200 K": 0.756, "250 K": 0.853, "300 K": 0.921, "400 K": 1.01, "500 K": 1.05, "600 K": 1.08}}, "dielectric_response": {"method": "Perturbation theory in r²SCAN+rVV10 by our DFT code, on a shifted 2×2×2 mesh, with the ions' part from the harmonic modes at Γ. One soft mode can dominate that part in a cell.", "known_error": "These weren't themselves checked against measurements. In 356 oxide cells both constants were a median 2% above those of a method in VASP, whose static constant erred by about 25% against measured oxides. That one was 1.6 to 1.8 times too high for five of nine films with much La or Zr, and only 0.4 to 0.6 of the four highest measured constants, those of Nb₂O₅, SrTa₂O₆, LaLuO₃ and a bismuth borate.", "electronic_dielectric_constant": 4.45, "static_dielectric_constant": 19.3, "mean_born_charges_e": {"Hf": 4.96, "O": -2.5, "Si": 3.72, "Zr": 5.11}}, "notes_on_the_results": {"remarks": ["2 of the 6 melts showed Bragg peaks at first, and ended amorphous only when cooled again, faster."]}, "run_times": ["r²SCAN+rVV10 relaxation, perturbation theory with a field and Allen–Feldman sums in our DFT code (102 atoms): 627 s on 16 vCPUs (AMD EPYC)."]}